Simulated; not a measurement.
{"material": "A free film of anatase (I4₁/amd) TiO2 with (112) faces, 4 layers of cations thick, at its crystal's own lattice, bare", "series": ["A free film of anatase (I4₁/amd) TiO2 with (112) faces, at its crystal's own lattice, bare. What changes is the thickness."], "method": "Plane-wave PAW DFT in VASP 6.6.1, with static nuclei and a 600 eV cutoff, on a neutral periodic film of Ti8O16 with 14 Å of vacuum and a dipole correction. It was cut from the crystal's r²SCAN+rVV10 structure (indexed on a cell of 3.775, 3.775 and 9.530 Å at 90.0°, 90.0° and 90.0°), with a face of 5.338 × 5.462 Å at 90.0°. Energies are on a 2×2 k-mesh that is shifted off Γ. Levels are on a 2×2 one with Γ, which can miss a band's edge, and so are HSE06's energies, as differences from r²SCAN+rVV10's. One-shot HSE06 is HSE06's energy and levels on r²SCAN+rVV10's orbitals, without self-consistency. There is no vibrational energy, substrate or electrode. The learned potential PET-MAD, with an electrostatic term of ours, relaxed 183 arrangements of a face on 1 cut between the layers of cations, with the inside held, and then 10 whole films. With its steps, r²SCAN+rVV10 relaxed 1 structure. No larger cell was searched, and no other phase unless the film fell into it. Every atom was free, with no symmetry. The other functionals' values are single points on that structure and on its crystal's. By our own marks, a film keeps its phase if at most a twentieth of its middle layers' bonds break, as few are new, and as vectors they lie within 0.35 Å of the crystal's on average. A bond that moves by over 1.2 Å counts as broken.", "known_errors": ["r²SCAN+rVV10's bare surface energies, as means over Wulff shapes, against 17 measured on oxides, nearly all by calorimetry on powders: 28% off on average (our mark is 25%), and 7 are too large in size; the changes between them are 79% off (mark 50%), and 37 of 49 go the right way. This missed our marks. The measurements disagree too: monoclinic ZrO2 has 3.45 J/m² by its heat of solution (Radha et al., 2009), and 1.93 by that of adsorbing water (Drazin and Castro, 2015).", "r²SCAN+rVV10's shifts of the outer atoms, against 18 from diffraction on TiO2, Al2O3, MgO and ZnO: 64% off on average (our mark is 40%), and 12 are too large in size; 16 of 18 have the right sign. This missed our marks.", "The crystals' ionisation energies in HSE06, one-shot or self-consistent, against 9 from photoemission on oxides and GaN: 7% off on average (our mark is 10%), and 3 are too large in size; the changes between them are 71% off (mark 50%), and 24 of 27 go the right way. This missed our marks.", "A search with twice the effort, from another seed, found a lower form, by over 0.02 J/m², in 0 of 40 bare films that keep their phase. The largest gain was 0.00 J/m², or 0% of their mean surface energy.", "The records give the forms so found, but a film with no such start may have missed as much.", "In PBEsol, Quantum ESPRESSO's energies for each area differ from VASP's by 1.1% on average, in 82 of our bare films.", "On average over the 83 of our bare TiO2 films that had both, one-shot HSE06 differs from self-consistent HSE06 by 1.2% in the energy for each area, -0.04 eV (-0.4%) in the ionisation energy and +0.40 eV (+10.1%) in the gap.", "All these functionals put the anatase, brookite and α-PbO₂-type crystals under rutile, but calorimetry has the first two 27 and 7 meV per cation over it (Ranade et al., 2002), so comparisons of TiO2's phases are biased against rutile."], "thickness_at_the_crystal's_density_nm": 0.93, "r²SCAN+rVV10_phase": "Of the 36 bonds that its middle has as cut, it has broken 0, and it has made 0 new. As vectors they lie 0.19 Å from the crystal's. The coordination there is 5.9. So it keeps its phase.", "energies": {"about": "The film's energy over that of its crystal, for the area of its two faces, so it's their mean.", "surface_energy_J_per_m2": {"r²SCAN+rVV10": 1.167, "r²SCAN": 0.978, "PBEsol": 0.866, "LDA": 1.078, "one-shot HSE06": 0.847, "HSE06": 0.86, "spread_as_percent_of_the_main_value": 27}, "the_compound's_usual_phase": "rutile (P4₂/mnm)", "the_film's_energy_over_that_phase's_crystal_meV_per_cation": {"r²SCAN+rVV10": 526.4, "r²SCAN": 402.2, "PBEsol": 330.5, "LDA": 454.6, "one-shot HSE06": 294.8, "HSE06": 299.6}, "its_own_crystal's_part_of_that_meV_per_cation": {"r²SCAN+rVV10": -4.3, "r²SCAN": -42.5, "PBEsol": -63.4, "LDA": -35.8, "one-shot HSE06": -90.5, "HSE06": -91.7}}, "r²SCAN+rVV10_stress": {"about": "The film's stress beyond its crystal's, as the mean of its two faces. It's positive where a face would shrink, and x is along the cell's first axis.", "surface_stress_N_per_m": {"xx": -1.41, "yy": -0.04, "xy": 0.0}}, "levels_eV": {"the_top's_vacuum_over_the_bottom's": {"r²SCAN+rVV10": 0.0, "r²SCAN": 0.0, "PBEsol": 0.0, "LDA": 0.0, "HSE06": 0.0}, "about_the_edges": "Against the vacuum beside each face. The film's own edges are its last filled and first empty levels, wherever in the film they lie. The crystal's edges are those of the bulk, placed by the mean potential at the middle layers' cations, so they leave out surface states and confinement.", "the_film's_own_edges": {"r²SCAN+rVV10": {"top": {"ionisation_energy": 8.22, "electron_affinity": 5.29}, "bottom": {"ionisation_energy": 8.22, "electron_affinity": 5.29}, "gap": 2.93}, "one-shot HSE06": {"top": {"ionisation_energy": 8.92, "electron_affinity": 4.46}, "bottom": {"ionisation_energy": 8.92, "electron_affinity": 4.46}, "gap": 4.46}, "HSE06": {"top": {"ionisation_energy": 8.98, "electron_affinity": 4.9}, "bottom": {"ionisation_energy": 8.98, "electron_affinity": 4.9}, "gap": 4.08}}, "the_crystal's_edges": {"r²SCAN+rVV10": {"top": {"ionisation_energy": 8.16, "electron_affinity": 5.62}, "bottom": {"ionisation_energy": 8.16, "electron_affinity": 5.62}, "gap": 2.54}, "one-shot HSE06": {"top": {"ionisation_energy": 8.86, "electron_affinity": 4.8}, "bottom": {"ionisation_energy": 8.86, "electron_affinity": 4.8}, "gap": 4.06}, "HSE06": {"top": {"ionisation_energy": 8.93, "electron_affinity": 5.25}, "bottom": {"ionisation_energy": 8.93, "electron_affinity": 5.25}, "gap": 3.68}}}, "r²SCAN+rVV10_structure": {"about": "Coordinations are Hoppe's effective ones, with their weighted bond lengths. An anion's charge is Bader's, with its hydrogens'. A face's anions are those down to 1.2 Å under its outer layer of cations.", "space_group_within_0.05_A": "P2_1/c", "its_cut_leaves_two_like_faces": true, "the_crystal": {"coordination": 6.0, "bond_A": 1.945, "bader_charge_e": 2.36, "anions": ["4 O on 3 cations at 1.95 Å, -1.18 e"]}, "layers_of_cations_from_the_top": {"coordination": [4.2, 5.9, 5.9, 4.2], "bond_A": [1.855, 1.937, 1.937, 1.855], "bader_charge_e": [2.25, 2.35, 2.35, 2.25]}, "spacings_between_them_A": [2.271, 2.317, 2.271], "their_changes_from_the_crystal's_percent": [-2.5, -0.5, -2.5], "each_face's_anions_and_any_foreign_ones_inside": {"top": ["2 O on 2 cations at 1.84 Å, -1.08 e", "2 O on 3 cations at 1.95 Å, -1.15 e"], "bottom": ["2 O on 2 cations at 1.84 Å, -1.08 e", "2 O on 3 cations at 1.95 Å, -1.15 e"]}, "cell_A": [[5.338, 0.0, 0.0], [0.0, 5.462, 0.0], [0.0, 0.0, 22.8]], "fractional_positions": {"O": "0.9857 0.3671 0.6932; 0.7659 0.8671 0.6932; 0.0079 0.7453 0.6053; 0.7441 0.2453 0.6053; 0.2548 0.1248 0.5968; 0.4972 0.6248 0.5967; 0.2450 0.5041 0.5086; 0.5068 0.0042 0.5085; 0.0068 0.8907 0.4915; 0.7450 0.3907 0.4915; 0.9969 0.2700 0.4032; 0.7550 0.7700 0.4032; 0.2445 0.6491 0.3948; 0.5076 0.1492 0.3947; 0.2658 0.0272 0.3068; 0.4854 0.5274 0.3068", "Ti": "0.9605 0.0890 0.6505; 0.7914 0.5891 0.6504; 0.4784 0.3173 0.5508; 0.2735 0.8173 0.5508; 0.9784 0.5775 0.4492; 0.7734 0.0775 0.4492; 0.4605 0.8054 0.3496; 0.2912 0.3054 0.3496"}}, "run_times": ["a crystal's r²SCAN+rVV10 relaxation in VASP, with steps from PET-MAD, 2 runs (6 atoms): 218 to 370 s each on 8 vCPUs (AMD EPYC, Intel Xeon).", "a search of the faces with the learned potential PET-MAD, 2 runs (24 atoms): 82 to 130 s each on 16 vCPUs (Intel Xeon).", "a film's r²SCAN+rVV10 relaxation in VASP, with steps from PET-MAD (24 atoms): 418 s on 16 vCPUs (AMD EPYC).", "a film's single points in VASP, in r²SCAN+rVV10, r²SCAN, PBEsol and the LDA, with Bader's charges by critic2 (24 atoms): 395 s on 16 vCPUs (Intel Xeon).", "a film's one-shot HSE06 single point in VASP, after one in r²SCAN+rVV10 (24 atoms): 244 s on 16 vCPUs (AMD EPYC).", "a film's HSE06 single point in VASP, after one in r²SCAN+rVV10 (24 atoms): 1,681 s on 16 vCPUs (Intel Xeon).", "a crystal's single points in VASP, in r²SCAN+rVV10, r²SCAN, PBEsol and the LDA, with Bader's charges by critic2, 3 runs (6 atoms): 137 to 302 s each on 8 vCPUs (AMD EPYC).", "a crystal's one-shot HSE06 single point in VASP, after one in r²SCAN+rVV10, 3 runs (6 atoms): 66 to 351 s each on 8 vCPUs (AMD EPYC, Intel Xeon).", "a crystal's HSE06 single point in VASP, after one in r²SCAN+rVV10, 2 runs (6 atoms): 801 to 1,172 s each on 16 vCPUs (AMD EPYC).", "a crystal's HSE06 single point in VASP, after one in r²SCAN+rVV10 (6 atoms): 2,179 s on 32 vCPUs (AMD EPYC).", "a crystal's r²SCAN+rVV10 relaxation in VASP, with steps from PET-MAD, 2 runs (12 to 24 atoms): 394 to 976 s each on 16 vCPUs (AMD EPYC, Intel Xeon)."]}